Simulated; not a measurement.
{"formula": "LiMn2TiO6", "space_group": "P1", "property": "band gap", "method": {"name": "HSE06, without phonons or spin–orbit coupling", "program": "dft", "known_error": "In our tests on 44 magnetic insulators of 3d metals, HSE06 missed the measured gap, mostly an edge of absorption, by 0.7 eV on average, and was usually too wide."}, "notes": ["The least direct gap is taken within one spin.", "HSE06's band edges were sought on its k-mesh, at points where the ground state's bands lie at or near their edges, and where its own levels pointed to a narrower gap. So a place that symmetry doesn't fix is usually taken from those bands, and is only rough.", "HSE06 can hold up moments and open a false gap in a compound that is really a metal, as many with one d electron or a mixed valence are.", "Coordinates of k are in the reciprocal axes of the conventional cell.", "The remaining notes are on the crystal's structure and ground state.", "r²SCAN+U can choose the wrong magnetic order, or give one to a crystal that really has none."], "structure": {"cell": {"a": 4.897, "b": 4.997, "c": 5.248, "alpha": 64.1, "beta": 89.55, "gamma": 61.24}, "sites": [["Li", "1a", 0, 0, 0], ["Mn", "1a", 0.2227, 0.5559, 0.6395], ["Mn", "1a", 0.7334, 0.543, 0.1505], ["Ti", "1a", 0.5187, 0.9612, 0.5451], ["O", "1a", 0.1495, 0.0235, 0.3754], ["O", "1a", 0.3307, 0.0944, 0.8357], ["O", "1a", 0.4658, 0.4118, 0.3772], ["O", "1a", 0.5899, 0.481, 0.8477], ["O", "1a", 0.8339, 0.7238, 0.3716], ["O", "1a", 0.9413, 0.7207, 0.854]], "relaxed_in": "r²SCAN+U (U = 1.7 eV on Mn and 1.4 eV on Ti)", "starting_structure": "a calculated one from the Alexandria database"}, "values": {"band_gap_eV": 1.48, "gap_type": "indirect", "valence_top_at": "zone-boundary point k = (0, 0.5, 0.5)", "conduction_bottom_at": "zone-boundary point k = (0, 0.5, 0)", "least_direct_gap_eV": 1.88, "least_direct_gap_at": "near k = (0, 0.33, 0.13)", "sizes_of_the_largest_moments_within_atomic_spheres_μB": {"Mn": 3.33}}, "ground_state": {"method": "r²SCAN+U", "program": "dft", "energy_above_hull_meV_per_atom": 54, "band_gap_eV": 0.31, "magnetic_order": "ferromagnetic"}, "notes_on_the_results": {"notes": ["Both edges belong to the majority spin.", "The remaining notes are on the crystal's structure and ground state.", "The gap depends on the magnetic order: on the k-points of the final runs in r²SCAN+U, an order with opposed spins at +6.7 meV per Mn has a gap about 0.6 eV wider than the given order's."]}, "run_times": {"this_property": ["HSE06 single point with band energies (10 atoms, 80 k-points, bands at 5 k-points, spin-polarised): 17 s on 16 vCPUs (AMD EPYC)."]}}